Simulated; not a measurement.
{"formula": "Ag2HgSiO4", "space_group": "Fmm2", "property": "effective masses", "method": {"name": "r²SCAN without spin–orbit coupling or phonons, as the bare bands' conductivity masses, averaged over each edge's carriers at 300 K", "program": "The DFT code and BoltzTraP2 26.3.1", "known_error": "Our tests don't cover masses that fail their checks, or that are from a gap under 0.1 eV."}, "notes": ["Carrier masses, by BoltzTraP2 on the DFT code's bands in r²SCAN without spin–orbit coupling, whose gap is 0.09 eV. They are averaged over the carriers in all of a band edge's valleys at 300 K, with one relaxation time. Below, k is in the reciprocal axes of the conventional cell. The figures in these notes are only a guide, and aren't given as values.", "The remaining notes are on the crystal's structure and ground state.", "r²SCAN puts Cu's and Ag's filled d levels too high, so such a compound's gap is typically 0.8 to 1.5 eV too narrow, and can close."], "caution": "Some of these results are doubtful; see the notes after them.", "values": {"electron_mass_mₑ": null, "hole_mass_mₑ": null}, "structure": {"cell": {"a": 6.554, "b": 6.69, "c": 10.486}, "sites": [["Ag", "8b", 0.25, 0.25, 0], ["Hg", "4a", 0, 0, 0.2172], ["Si", "4a", 0, 0, 0.7628], ["O", "8c", 0, 0.1924, 0.6644], ["O", "8d", 0.2049, 0, 0.8502]], "relaxed_in": "r²SCAN", "starting_structure": "a calculated one from the Alexandria database"}, "ground_state": {"method": "r²SCAN", "program": "dft", "energy_above_hull_meV_per_atom": 81, "magnetic_order": "none"}, "notes_on_the_results": {"notes": ["Electrons, whose edge lies at Γ: 0.20 mₑ along b, 0.39 along a and 0.43 along c, with a harmonic mean of 0.30. Their density-of-states mass, with all bands and valleys, is 0.31 mₑ. At the edge's own wavevector, the next band lies 5.04 eV higher. Among the states within 0.1 eV of the edge, that vertical distance falls to about 4.68 eV.", "Holes, whose edge lies at the zone-boundary point k = (1, 0, 0): 1.64 mₑ along b, 2.20 along a and 4.47 along c, with a harmonic mean of 2.33. Their density-of-states mass, with all bands and valleys, is 4.97 mₑ. At the edge's own wavevector, the next band lies 0.74 eV lower. Among the states within 0.1 eV of the edge, that vertical distance falls to about 0.21 eV.", "With a gap under 0.1 eV the masses are unsure, since a slight error in the levels could close it, or change a light mass greatly."]}, "run_times": {"this_property": ["r²SCAN single point with band energies (8 atoms, 400 k-points, bands at 97 k-points): 16 s on 4 vCPUs (AMD EPYC).", "r²SCAN single point with band energies, 4 runs (8 atoms, 400 k-points): from 7 s (bands at 320 k-points) to 13 s (bands at 293 k-points) on 16 vCPUs (AMD EPYC), summing to 41 s.", "BoltzTraP2, band interpolation and Boltzmann transport (8 atoms, 3 bands, 607 irreducible k-points): 8 s on 4 vCPUs (AMD EPYC).", "Together these used 13 vCPU-minutes."]}}